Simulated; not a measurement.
{"formula": "NbGeSb", "space_group": "P4/nmm", "property": "optical response and colour of a metal", "method": {"name": "r²SCAN", "program": "dft", "known_error": "In our tests on 21 metals, its reflectance near 633 nm missed the measured one by 4 percentage points in the median, but by 19 to 28 in copper, TiN and AuAl₂, and in an earlier test by 38 in VN."}, "notes": ["The spectrum is that of independent particles, without local fields or spin–orbit coupling. The free electrons' damping isn't calculated, but taken as 0.1 eV. The transitions between bands are smeared by 0.1 eV, and their lifetimes, which would smooth peaks and dips, are left out.", "A reflectance is a flat surface's at normal incidence, and the colour is that of its mirror reflection in daylight. They and ε are means over polarisations. The film is free-standing and has that mean ε, and the sunlight is AM1.5G. The sphere is far smaller than the wavelength, and a value for a range is a mean over photon energy.", "The lowest plasmon is taken as the first energy at which ε₁ rises through zero with an ε₂ under 2, or under 5 if that zero is sharp. The strongest peak of energy loss can lie far higher. Over 8 eV ε₁ often grazes zero, so the plasmon can be many eV wide, and another zero could have counted. Its energy hasn't been tested against measurement."], "values": {"unscreened_plasma_energy_of_free_electrons_eV": 2.23, "least_unscreened_plasma_energy_over_polarisations_eV": 2.06, "polarisation_of_plasmon_and_onset": "across c", "lowest_plasmon_eV": 18.65, "interband_onset_eV": null, "reflectance_percent": {"450 nm": 54, "550 nm": 50, "633 nm": 49, "650 nm": 49}, "permittivity_at_633_nm": {"ε1": 22, "ε2": 17}, "interband_ε2": {"0.5 eV": 12, "0.75 eV": 15, "1 eV": 18, "1.25 eV": 12, "1.5 eV": 12, "2 eV": 17, "3 eV": 28, "5 eV": 20}, "colour_CIELAB": {"L*": 76, "a*": -1, "b*": -3, "C*": 3}, "sunlight_absorbed_by_an_opaque_piece_percent": 51, "daylight_through_a_10_nm_film_percent": 18, "width_of_hyperbolic_range_eV": 0.0, "absorption_of_a_small_sphere_in_water_um2_per_um3": {"400 to 700 nm": 5.6, "700 to 1350 nm": 2.6}, "mean_interband_ε2_from_800_to_2500_nm": 14}, "structure": {"origin_choice": 2, "cell": {"a": 3.731, "c": 8.243}, "sites": [["Nb", "2c", 0.25, 0.25, 0.2455], ["Ge", "2a", 0.75, 0.25, 0], ["Sb", "2c", 0.25, 0.25, 0.6133]], "relaxed_in": "r²SCAN", "starting_structure": "a calculated one from the Materials Project"}, "ground_state": {"method": "r²SCAN", "program": "dft", "energy_above_hull_meV_per_atom": 0, "magnetic_order": "none"}, "notes_on_the_results": {"notes": ["The free electrons' plasma energy is 2.23 eV (2.3 across c and 2.1 along c). The plasmon is given for light polarised across c, where the crystal conducts best. That polarisation's ε₁ first rises through zero at 0.43 eV, but with an ε₂ of 16 that is too damped to count as a plasmon. The lowest zero that is sharp, or has little loss, is the plasmon at 18.65 eV.", "Up to 8 eV, the mean ε₂ of the transitions between bands has local peaks of 20 at 0.9 eV and 29 at 3.1 eV. For light polarised across c, the ε₂ of the transitions between bands is already over 1 at 0.3 eV, the lowest energy that is looked at, so no onset is given. A clear window, in which it stays under 1 just above the plasmon, is looked for only where the plasmon lies under 5 eV.", "Between 0.5 and 5 eV, a small sphere of it in water absorbs with its most prominent peak at 1.09 eV, where its cross-section for each volume is 3.0 μm² per μm³ and ε is 13 + 14i for the polarisation that absorbs most. By 5 eV that cross-section has risen further, to 26. The sphere's plasmon needs ε₁ near −3.5 and a small ε₂.", "From 3.82 eV to 4.12 eV, ε₁ is negative for one polarisation and positive for another, and that is the widest of several such stretches. But to count as hyperbolic it has to be larger in size than ε₂ in both, and no such range is 0.05 eV wide. Within that stretch it comes nearest at 3.96 eV, where ε is 2.2 + 23i across c and −1.8 + 20i along c."]}, "run_times": {"this_property": ["r²SCAN single point with independent-particle optics (6 atoms, 512 k-points, 87 bands, k·p interpolation between the k-points): 48 s on 4 vCPUs (AMD EPYC)."]}}